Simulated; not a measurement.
{"material": "amorphous Hf₇₆Ti₁₃Al₁₁ oxide", "nominal_atomic_percent": {"Al": 3.74, "Hf": 25.81, "O": 66.04, "Ti": 4.41}, "how_its_cells_were_made": "The learned potential PET-MAD-S 1.6 cooled 6 melts of about 101 atoms (starting temperature 4100 to 4400 K) at 90 to 97 K/ps, with its pressure corrected to DFT's, to 45% of their starting temperature, and then to 300 K in a few ps. VASP, in r²SCAN+rVV10 without spin, then relaxed each glass's atoms and volume at 0 K. Springs kept the hot anions from pairing. So fast a quench leaves more disorder than a real glass has, and the composition may really crystallise or unmix.", "cell": "Number 5 of 6. One cell's values scatter about the glass's.", "atoms_in_the_cell": {"Al": 4, "Hf": 26, "O": 68, "Ti": 5}, "structure": {"method": "A learned potential's quench, last relaxed in r²SCAN+rVV10 by our DFT code.", "cubic_cell_side_angstrom": 10.742, "positions_angstrom": {"Al": [[0.39, 2.32, 7.02], [6.98, 0.16, 9.17], [4.36, 10.53, 3.54], [4.27, 6.63, 4.79]], "Hf": [[3.64, 10.64, 10.59], [10.09, 10.7, 10.09], [9.27, 5.35, 10.32], [4.52, 4.01, 7.05], [9.66, 8.03, 1.82], [6.83, 7.25, 10.19], [7.45, 2.67, 7.34], [2.35, 3.83, 4.46], [5.58, 7.42, 2.39], [7.39, 6.06, 5.7], [3.71, 0.85, 6.8], [10.57, 6.32, 4.97], [1.18, 5.38, 8.55], [4.2, 5.29, 10.07], [4.82, 8.42, 7.87], [6.6, 3.33, 10.52], [8.4, 8.41, 7.58], [9.45, 2.88, 4.67], [3.93, 2.55, 1.97], [2.04, 8.55, 3.01], [1.7, 8.13, 10.38], [1.66, 2.28, 9.72], [1.06, 0.78, 4.18], [6.69, 10.55, 1.51], [6.64, 0.25, 5.67], [1.57, 5.39, 1.44]], "O": [[0.32, 9.77, 3.28], [6.59, 7.48, 6.84], [6.35, 8.64, 0.9], [2.9, 6.56, 0.33], [2.66, 9.28, 1.18], [9.01, 4.9, 4.89], [10.56, 9.05, 0.36], [5.48, 2.07, 7.02], [4.56, 0.48, 1.93], [1.43, 0.81, 6.31], [0.41, 8.93, 6.45], [7.32, 2.03, 9.22], [0.84, 7.25, 1.98], [7.25, 5.18, 9.96], [5.23, 3.1, 3.45], [10.74, 1.73, 0.24], [2.07, 4.22, 10.38], [0.43, 6.39, 10.33], [10.69, 2.13, 3.0], [2.73, 9.6, 7.19], [9.08, 6.94, 6.39], [8.41, 6.79, 1.04], [9.55, 7.77, 3.87], [7.03, 0.51, 3.5], [9.8, 9.71, 8.37], [9.78, 0.64, 4.81], [2.59, 2.0, 3.55], [8.51, 9.63, 2.37], [7.47, 2.2, 5.22], [4.75, 3.73, 0.6], [9.4, 2.72, 6.78], [5.51, 6.22, 0.84], [3.88, 7.58, 6.21], [2.71, 10.15, 4.0], [8.61, 7.18, 9.15], [2.89, 4.26, 2.45], [5.27, 10.2, 7.05], [6.58, 4.5, 6.62], [8.15, 10.68, 10.61], [3.18, 1.19, 8.79], [2.73, 1.63, 0.57], [6.66, 1.95, 1.42], [7.61, 0.49, 7.44], [6.78, 9.04, 8.87], [8.59, 3.44, 0.28], [6.03, 6.51, 4.21], [8.43, 3.2, 2.9], [1.59, 7.52, 4.71], [1.0, 6.0, 6.58], [0.67, 2.91, 5.3], [1.4, 3.36, 8.01], [1.78, 7.46, 8.44], [3.82, 5.03, 5.27], [5.23, 6.77, 9.06], [1.44, 10.11, 9.58], [3.78, 8.93, 9.56], [10.52, 4.52, 1.24], [3.22, 2.76, 6.15], [3.29, 5.18, 8.19], [5.59, 0.27, 10.32], [5.3, 3.84, 8.94], [0.89, 5.09, 3.73], [10.04, 4.69, 8.69], [5.51, 9.25, 3.22], [3.71, 7.23, 3.18], [0.21, 1.19, 8.47], [7.99, 9.42, 5.49], [4.77, 0.65, 4.96]], "Ti": [[6.82, 2.35, 3.27], [9.19, 9.76, 4.12], [9.84, 2.87, 1.49], [1.93, 7.84, 6.55], [0.95, 10.22, 7.67]]}}, "density": {"method": "The volume that VASP's r²SCAN+rVV10 gave after the learned potential's quench.", "known_error": "It was 4% from the measured density (root mean square) in 45 oxide glasses and dense films.", "g_per_cm3": 8.14}, "thermal_conductivity": {"method": "Calculated by the harmonic theory of Allen and Feldman, in r²SCAN+rVV10 without spin, by our plane-wave PAW DFT code. That relaxed the cell's atoms again at its volume, to 0.003 eV/Å, and found its force constants by perturbation theory, at 500 eV and Γ. They were interpolated to 4×4×4 wavevectors, with the long-ranged forces of the Born charges. A mode's diffusivity sums its couplings to the others by the heat flux, and we gave that sum's delta function a Gaussian's standard deviation of 1.2 meV, which is four spacings of the lower half of the modes. The modes have Bose–Einstein statistics, and the structure is frozen at every temperature. Anharmonicity, the long free paths of sound waves, any electrons' heat and a film's interfaces are left out.", "known_error": "It usually reads low, and it failed its check on films. For about 55 bulk oxide glasses at room temperature, it gave a median 0.8 of the measured value, and 0.65 to 1.1 for eight in ten. About a quarter of those were measured as diffusivities, which we multiplied by our own heat capacities. For 19 oxide and nitride films the median was 0.8 too, but that range was 0.5 to 1.6, and it predicted the changes between one laboratory's films no better than assuming none. In–Zn and In–Ga–Zn oxides read 0.45 to 0.75, and no oxide of Hf or Zr could be checked. Other temperatures are nearly unchecked, and the cold values can be much lower still, as Si₃N₄'s was at 100 K.", "at_300_k_w_per_m_k": 0.869, "along_x_y_and_z_at_300_k_w_per_m_k": [0.853, 0.871, 0.885], "by_temperature_w_per_m_k": {"100 K": 0.404, "150 K": 0.571, "200 K": 0.701, "250 K": 0.798, "300 K": 0.869, "400 K": 0.96, "500 K": 1.01, "600 K": 1.04}}, "dielectric_response": {"method": "Perturbation theory in r²SCAN+rVV10 by our DFT code, on a shifted 2×2×2 mesh, with the ions' part from the harmonic modes at Γ. One soft mode can dominate that part in a cell.", "known_error": "These weren't themselves checked against measurements. In 356 oxide cells both constants were a median 2% above those of a method in VASP, whose static constant erred by about 25% against measured oxides. That one was 1.6 to 1.8 times too high for five of nine films with much La or Zr, and only 0.4 to 0.6 of the four highest measured constants, those of Nb₂O₅, SrTa₂O₆, LaLuO₃ and a bismuth borate.", "electronic_dielectric_constant": 4.37, "static_dielectric_constant": 23.0, "mean_born_charges_e": {"Al": 3.11, "Hf": 5.05, "O": -2.45, "Ti": 4.62}}, "run_times": ["r²SCAN+rVV10 relaxation, perturbation theory with a field and Allen–Feldman sums in our DFT code (103 atoms): 836 s on 16 vCPUs (AMD EPYC)."]}